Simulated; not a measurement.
{"formula": "GeV2O4F2", "space_group": "Pnma", "property": "Raman spectrum", "method": {"name": "harmonic modes at Γ, from force constants by displacements in r²SCAN+U", "program": "The DFT code, with our own scripts for the modes and their symmetries", "known_error": "In our tests on 11 magnets with a gap, ten of them with a U, half of 62 measured Raman lines were met within 1.2%, and nine in ten within 3.8%."}, "notes": ["Only a few kinds of bond are examined in naming a mode's motion, so it may also stretch others.", "Scattering by magnons is left out.", "The remaining notes are on the crystal's structure and ground state.", "In our tests on oxides, the gap in r²SCAN with a U missed measured ones by 0.5 eV on average, and was about as often too wide as too narrow.", "r²SCAN+U can choose the wrong magnetic order, or give one to a crystal that really has none."], "values": {"lines_allowed_by_symmetry": 54, "strongest_line_cm-1": null, "strongest_line_percent_of_area": null, "strongest_line_efficiency_1e-9_per_cm_per_sr": null, "total_efficiency_1e-9_per_cm_per_sr": null, "lines": [{"frequency_cm-1": 102, "symmetry": "Ag", "kinetic_energy_and_motion": "F 69%, V 16%"}, {"frequency_cm-1": 124, "symmetry": "B1g", "kinetic_energy_and_motion": "F 81%"}, {"frequency_cm-1": 128, "symmetry": "B3g", "kinetic_energy_and_motion": "F 44%, V 33%"}, {"frequency_cm-1": 144, "symmetry": "B2g", "kinetic_energy_and_motion": "Ge 38%, O 28%, V 20%"}, {"frequency_cm-1": 148, "symmetry": "Ag", "kinetic_energy_and_motion": "Ge 51%, V 25%, O 17%"}, {"frequency_cm-1": 156, "symmetry": "B3g", "kinetic_energy_and_motion": "V 39%, Ge 30%, F 16%"}, {"frequency_cm-1": 170, "symmetry": "B2g", "kinetic_energy_and_motion": "F 50%, O 21%, V 15%"}, {"frequency_cm-1": 171, "symmetry": "Ag", "kinetic_energy_and_motion": "Ge 34%, F 29%, V 19%"}, {"frequency_cm-1": 177, "symmetry": "B1g", "kinetic_energy_and_motion": "Ge 32%, F 25%, V 23%"}, {"frequency_cm-1": 188, "symmetry": "B2g", "kinetic_energy_and_motion": "V 33%, Ge 27%, O 23%"}, {"frequency_cm-1": 200, "symmetry": "B1g", "kinetic_energy_and_motion": "V 59%, F 19%"}, {"frequency_cm-1": 209, "symmetry": "B3g", "kinetic_energy_and_motion": "F 43%, Ge 22%, O 21%"}, {"frequency_cm-1": 214, "symmetry": "B1g", "kinetic_energy_and_motion": "V 35%, F 32%, Ge 21%"}, {"frequency_cm-1": 221, "symmetry": "B2g", "kinetic_energy_and_motion": "O 39%, F 23%, Ge 21%"}, {"frequency_cm-1": 231, "symmetry": "Ag", "kinetic_energy_and_motion": "F 34%, V 29%, O 25%"}, {"frequency_cm-1": 245, "symmetry": "B3g", "kinetic_energy_and_motion": "F 54%, V 24%, O 19%"}, {"frequency_cm-1": 251, "symmetry": "Ag", "kinetic_energy_and_motion": "O 56%, F 26%"}, {"frequency_cm-1": 261, "symmetry": "B2g", "kinetic_energy_and_motion": "O 45%, F 23%, V 19%"}, {"frequency_cm-1": 270, "symmetry": "B3g", "kinetic_energy_and_motion": "V 85%"}, {"frequency_cm-1": 270, "symmetry": "B1g", "kinetic_energy_and_motion": "V 57%, F 27%, O 15%"}, {"frequency_cm-1": 278, "symmetry": "B2g", "kinetic_energy_and_motion": "F 53%, Ge 23%"}, {"frequency_cm-1": 285, "symmetry": "Ag", "kinetic_energy_and_motion": "O 48%, F 22%, V 18%"}, {"frequency_cm-1": 318, "symmetry": "B1g", "kinetic_energy_and_motion": "O 58%, V 23%"}, {"frequency_cm-1": 337, "symmetry": "Ag", "kinetic_energy_and_motion": "O 67%, V 24%"}, {"frequency_cm-1": 357, "symmetry": "B3g", "kinetic_energy_and_motion": "O 50%, V 35%"}, {"frequency_cm-1": 359, "symmetry": "Ag", "kinetic_energy_and_motion": "O 46%, V 27%, Ge 24%"}, {"frequency_cm-1": 361, "symmetry": "B2g", "kinetic_energy_and_motion": "V 53%, O 23%"}, {"frequency_cm-1": 363, "symmetry": "B2g", "kinetic_energy_and_motion": "O 61%, V 29%"}, {"frequency_cm-1": 372, "symmetry": "B3g", "kinetic_energy_and_motion": "O 38%, F 36%, V 20%"}, {"frequency_cm-1": 378, "symmetry": "B2g", "kinetic_energy_and_motion": "O 63%, V 25%"}, {"frequency_cm-1": 380, "symmetry": "Ag", "kinetic_energy_and_motion": "V 52%, O 27%"}, {"frequency_cm-1": 387, "symmetry": "B1g", "kinetic_energy_and_motion": "V 45%, O 37%, F 16%"}, {"frequency_cm-1": 425, "symmetry": "B1g", "kinetic_energy_and_motion": "O 86%"}, {"frequency_cm-1": 428, "symmetry": "Ag", "kinetic_energy_and_motion": "V 65%"}, {"frequency_cm-1": 429, "symmetry": "B3g", "kinetic_energy_and_motion": "O 87%"}, {"frequency_cm-1": 431, "symmetry": "B2g", "kinetic_energy_and_motion": "V 44%, O 34%"}, {"frequency_cm-1": 471, "symmetry": "B1g", "kinetic_energy_and_motion": "O 64%, F 17%, V 16%"}, {"frequency_cm-1": 482, "symmetry": "B3g", "kinetic_energy_and_motion": "F 42%, O 34%, V 21%"}, {"frequency_cm-1": 484, "symmetry": "Ag", "kinetic_energy_and_motion": "O 89%"}, {"frequency_cm-1": 491, "symmetry": "B1g", "kinetic_energy_and_motion": "F 63%, O 27%"}, {"frequency_cm-1": 493, "symmetry": "Ag", "kinetic_energy_and_motion": "F 73%, V 16%"}, {"frequency_cm-1": 509, "symmetry": "B2g", "kinetic_energy_and_motion": "O 75%"}, {"frequency_cm-1": 513, "symmetry": "B3g", "kinetic_energy_and_motion": "O 82%"}, {"frequency_cm-1": 564, "symmetry": "B2g", "kinetic_energy_and_motion": "F 74%, V 16%"}, {"frequency_cm-1": 581, "symmetry": "B3g", "kinetic_energy_and_motion": "O 46%, F 41%"}, {"frequency_cm-1": 609, "symmetry": "B1g", "kinetic_energy_and_motion": "O 80%, V 17%"}, {"frequency_cm-1": 704, "symmetry": "Ag", "kinetic_energy_and_motion": "O 89%; stretches Ge–O"}, {"frequency_cm-1": 715, "symmetry": "B2g", "kinetic_energy_and_motion": "O 90%; stretches Ge–O"}, {"frequency_cm-1": 741, "symmetry": "Ag", "kinetic_energy_and_motion": "O 88%; stretches Ge–O"}, {"frequency_cm-1": 765, "symmetry": "B3g", "kinetic_energy_and_motion": "O 85%; stretches Ge–O"}, {"frequency_cm-1": 775, "symmetry": "B1g", "kinetic_energy_and_motion": "O 86%; stretches Ge–O"}, {"frequency_cm-1": 807, "symmetry": "B2g", "kinetic_energy_and_motion": "O 93%; stretches Ge–O"}, {"frequency_cm-1": 815, "symmetry": "Ag", "kinetic_energy_and_motion": "O 99%; stretches Ge–O"}, {"frequency_cm-1": 829, "symmetry": "B2g", "kinetic_energy_and_motion": "O 81%; stretches Ge–O"}], "optical_modes_by_where_symmetry_allows_them": {"Raman": "15Ag + 12B1g + 15B2g + 12B3g", "infrared": "14B1u + 11B2u + 14B3u", "neither Raman nor infrared": "12Au"}}, "structure": {"cell": {"a": 9.4, "b": 8.972, "c": 4.9}, "sites": [["Ge", "4c", 0.058, 0.25, 0.102], ["V", "8d", 0.1302, 0.5849, 0.4106], ["O", "4c", 0.2418, 0.25, 0.0528], ["O", "4c", 0.4662, 0.25, 0.7136], ["O", "8d", 0.0048, 0.0909, 0.2871], ["F", "8d", 0.2523, 0.5633, 0.0891]], "relaxed_in": "r²SCAN+U (U = 1 eV on V)", "starting_structure": "a measured one from the Crystallography Open Database"}, "ground_state": {"method": "r²SCAN+U", "program": "dft", "energy_above_hull_meV_per_atom": 0, "magnetic_order": "antiferromagnetic"}, "notes_on_the_results": {"notes": ["The lines' areas aren't calculated. The DFT code gives a magnet's only in a GGA, and in PBEsol without a U this one has no gap, or almost none.", "A separate calculation of its harmonic spectrum, by frozen waves, found no imaginary mode at its own wavevectors."]}, "run_times": {"this_property": ["r²SCAN+U finite-difference Γ-point phonons with their ground state (36 atoms, 60 k-points, spin-polarised): 2.1 h on 16 vCPUs (AMD EPYC).", "PBEsol single point (36 atoms, 24 k-points, spin-polarised): 41 s on 4 vCPUs (Intel Xeon).", "Together these used 33 vCPU-hours."]}}